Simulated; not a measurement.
{"film": "amorphous In–Ga oxide (In:Ga = 2:1)", "defect": "an oxygen vacancy", "method": "Plane-wave PAW DFT in VASP 6.6.1, with the potentials In_d, Ga_d_GW, Zn, O and H, at 450 eV, in a periodic amorphous cell of about 72 metal atoms, made self-consistent at the one k-point (¼, ¼, ¼). Each run begins with a rough one in PBEsol, which in a charged cell gives a BRMIX warning, as it starts from neutral atoms. Every run is a single point at a structure that r²SCAN relaxed in our DFT code, in a cell that a learned potential had quenched. A defect's structure is a minimum from a search about one site. It needn't be the lowest there, nor its charge the stable one. The cell has one defect for about 100 O, and a uniform background cancels any charge. Its O are matched to the perfect film's by the least movement, which also names any vacant site, and a distance from the defect is from the nearest of that site and its H. r²SCAN and LAK are meta-GGAs, and HSE06 is a screened hybrid. A shift is a core electron's binding energy, as XPS sees it, less its element's mean in the perfect cell. An initial-state shift has no hole, and is that of the depth of r²SCAN's 1s level, for the metals too. A shift with the hole comes from the cost in total energy of taking an electron from one atom's O 1s, In 3d, Ga 2p or Zn 2p shell and out of the cell, while the valence electrons relax, without spin, and the atoms and the other core electrons are held. That cost less the 1s level's depth is set against its mean over eight O, or two atoms of that metal, drawn at random from the perfect cell, and the difference is added to the initial-state shift. A defect's cell is aligned with the perfect one on the levels of the half of the atoms that lie furthest from the defect. The atoms described are any hydroxyl's O, the nearest metal to any H on metal and, where electrons are trapped, the nearby metal or pair of metals whose spheres gain most s electrons in r²SCAN. Beside an H, those must also match the metals that hold the electrons in our DFT code. If that leaves no O or no metal, the most changed one is added, which is that within 4 Å whose 1s level the defect moves most, up or down. In, Ga and Zn count as bonded to O within 2.65, 2.35 and 2.5 Å, and to H within 2.45, 2.2 and 2.25, and H to O within 1.3.", "film's_making": "The film is modelled by 8 cubic, periodic and stoichiometric cells of 180 atoms, with no surface and no hydrogen of their own. A learned potential cooled each from a melt, at 10 K/ps from 1,900 to 700 K, at no pressure. r²SCAN relaxed the cells to zero pressure, though a cube keeps a shear stress of about 1 GPa, and aged them: it put a vacancy (neutral, and +2) or a proton at each O, or a hydride beside each metal atom, relaxed, undid that and relaxed again, and kept any form that was over 0.04 eV lower with no O–O or metal–metal bond. A wider search can still find lower ones. A sputtered or ALD film isn't made so, and its structure may differ.", "known_errors": "An initial-state shift can have the wrong sign beside a defect: in our first 450 or so defects, r²SCAN's hole added 0.4 to 1.0 eV at a hydroxyl, and took 0.3 to 1.0 eV from a metal with trapped electrons, 0.2 ± 0.1 from a hydride's metal and 0.1 ± 0.2 from an O beside a vacancy. Beside a charged defect that was alone, with no free carriers, the shifts would be roughly 0.2 eV higher for each positive charge and lower for each negative one, which can be 100% of them, and that isn't added. The few drawn atoms leave the zero of the shifts with a hole unsure by about 0.04 eV, or 8% of a shift of 0.5 eV. In five defects' cells, a cutoff of 600 eV or four k-points moved r²SCAN's shifts by at most 0.01 eV, or 2% of their mean size. Between gases, such shifts were within about 5% of those of PySCF with all electrons, though each metal had only two or three gases. No larger cell was tried, and no second code has repeated a film.", "lab_check": "Against hydroxyls' measured O 1s shifts in eight crystalline hydroxides and oxyhydroxides, r²SCAN's were 14% (0.16 eV) off on average, mostly too small, which passes our bar of 25%. LAK's and HSE06's were 12% off. In amorphous InGaZnO₄, ZnGa₂O₄ and ZnAl₂O₄, seven separations of O 1s from a metal's line, less the same in that metal's own oxide, were 92% (0.23 eV) off in r²SCAN, which misses that bar, though the sources themselves scatter by 0.1 to 0.3 eV. The shifts of metal–metal bonds in GaSe and InSe had the right sign and were 33% too small, but are too few for a test. No shift at a vacancy or a hydride was checked.", "series": "XPS shifts: oxygen vacancies in amorphous In–Ga oxide (In:Ga = 2:1)", "cell": {"name": "cell 1, site 134", "atoms_with_no_defect": "In48 Ga24 O108", "side_Å": 13.25, "film's_density_g/cm³": 6.44}, "charge": "+2", "metals_about_the_vacant_site_in_the_perfect_film": "In2Ga", "atoms_within_4_Å_of_the_defect_or_described_below,_by_their_numbers_in_this_cell,_xyz_in_Å": "the vacant site: 0.00 0.00 0.00; O 117: 1.35 -0.41 0.88; Ga 55: 0.65 1.31 1.00; O 80: -1.01 1.95 0.57; In 44: 0.36 -2.27 0.89; In 43: 0.72 1.03 -2.27; O 170: 1.44 2.17 -0.48; O 147: -0.29 -0.72 -2.77; O 81: -0.53 -1.15 2.60; In 10: -2.55 1.25 -0.70; O 91: -0.45 -2.76 -0.89; O 174: 2.34 -0.36 -1.76; O 165: -2.89 -0.24 0.74; O 160: -1.13 2.21 -2.19; O 132: 1.09 1.53 2.78; In 41: 1.22 -2.24 -2.23; In 47: 3.33 -0.96 0.14; Ga 65: 0.96 -0.26 3.39; O 85: 2.21 -2.84 -0.24; In 35: -2.17 -2.21 -1.90; In 38: -2.53 -0.10 2.69; O 140: -3.32 -0.41 -1.73; In 40: -0.42 3.72 -0.51", "about_this_form": ["The film doesn't go back once this defect is undone, so its changes include a lasting rearrangement."], "atoms": [{"line": "O 1s of atom 81", "is": "the most changed O within 4 Å", "neighbours_(and_how_many_O_each_metal_has)": "Ga at 1.91 Å (4 O), Ga at 1.97 Å (5 O), In at 2.23 Å (5 O), In at 2.26 Å (5 O)", "from_the_defect_Å": 2.9, "in_the_perfect_film": "Ga at 1.94 Å (5 O), Ga at 2.09 Å (5 O), In at 2.17 Å (6 O), In at 2.22 Å (5 O)", "moved_from_there_Å": 0.14, "initial-state_shift_in_r²SCAN_eV": 0.42, "of_which_the_change_from_the_perfect_film_eV": 0.36, "shift_with_the_hole_eV": {"r²SCAN": 0.41, "LAK": 0.39, "HSE06": 0.42}}, {"line": "In 3d of atom 43", "is": "the most changed metal within 4 Å", "neighbours": "O at 2.07, 2.08, 2.19, 2.20 and 2.24 Å; nearest metal Ga at 3.28 Å", "from_the_defect_Å": 2.59, "in_the_perfect_film": "O at 2.12, 2.16, 2.19, 2.21, 2.26 and 2.28 Å; nearest metal Ga at 3.09 Å", "moved_from_there_Å": 0.33, "initial-state_shift_in_r²SCAN_eV": 0.5, "of_which_the_change_from_the_perfect_film_eV": 0.53, "shift_with_the_hole_eV": {"r²SCAN": 0.47, "LAK": 0.48, "HSE06": 0.51}}], "other_atoms_within_4_Å": {"columns": "the atom (and its neighbours), its distance from the defect in Å, its initial-state shift in r²SCAN, and the change in that from the perfect film, in eV", "rows": ["O 117 (In2Ga, was In3Ga) 1.66 0.18 0.32", "Ga 55 (4 O) 1.77 0.43 0.35", "O 80 (In2Ga) 2.27 0.12 0.32", "In 44 (5 O, was 6 O) 2.46 0.25 0.51", "O 170 (In2Ga2) 2.65 0.83 0.35", "O 147 (In4) 2.87 -0.09 0.19", "In 10 (5 O) 2.93 0.09 0.12", "O 91 (In3) 2.93 -0.10 0.28", "O 174 (In3Ga) 2.95 0.45 0.12", "O 165 (In3) 3.00 -0.51 0.09", "O 160 (In4) 3.31 0.55 0.15", "O 132 (InGa2) 3.35 0.55 0.00", "In 41 (6 O) 3.38 0.10 0.15", "In 47 (6 O) 3.47 0.56 0.06", "Ga 65 (4 O, was 5 O) 3.54 0.27 0.34", "O 85 (In3Ga) 3.61 0.54 0.15", "In 35 (5 O) 3.63 -0.06 0.07", "In 38 (5 O) 3.69 -0.67 0.00", "O 140 (In4) 3.77 -0.04 0.00", "In 40 (6 O) 3.77 0.09 -0.06"]}, "initial-state_shifts_in_r²SCAN_of_the_cell's_107_O": {"mean_change_from_the_perfect_film_of_the_12_within_4_Å_eV": 0.19, "greatest_eV": {"here": 1.0, "at_the_same_sites_in_the_perfect_film": 1.0}, "number_over_+0.8_eV": {"here": 2, "at_the_same_sites_in_the_perfect_film": 2}}, "rough_addition_to_the_shifts_beside_the_defect_if_it_were_alone,_with_no_background_or_free_carriers,_as_a_point_charge_in_the_film's_calculated_static_permittivity_eV": 0.34, "mean_seconds_for_one_hole_on_16_vCPUs,_with_the_last_two_starting_from_r²SCAN's_orbitals": {"the start in PBEsol": 338, "r²SCAN": 492, "LAK": 726, "HSE06": 2589}, "run_times": ["r²SCAN ground state, with core levels and field gradients, in VASP, 2 runs (179 to 180 atoms): 607 to 1,201 s each on 16 vCPUs (AMD EPYC).", "single points with a core hole in r²SCAN, then LAK, then HSE06, in VASP, 2 runs (179 atoms): 4,025 to 4,268 s each on 16 vCPUs (AMD EPYC).", "LAK ground state, with core levels and field gradients, in VASP (179 atoms): 1,263 s on 16 vCPUs (AMD EPYC).", "HSE06 ground state, with core levels and field gradients, in VASP (179 atoms): 4,081 s on 16 vCPUs (AMD EPYC)."]}